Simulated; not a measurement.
{"formula": "In2SnO5", "space_group": "Cmcm", "property": "point defect", "of": {"defect": "Al on Sn's site"}, "method": {"name": "HSE06 supercell at one k-point, with the atoms held where r²SCAN left them after a search in PBEsol, and corrected for its size", "program": "VASP 6.6.1, with our DFT code for the band gap and the permittivities, and pydefect 0.10.1 for the correction", "known_error": "Only two deep acceptors' levels were checked, which were 0.06 and 0.13 eV deeper than measured; it binds localised holes less deeply than our study in r²SCAN, by up to 2 eV in the widest gaps."}, "notes": ["Charges from +3 to −1 were calculated, in a supercell of 80 atoms whose images lie 10.5 Å apart. There, at one mean-value k-point, away from Γ, VASP relaxed 16 defect structures with PBEsol, and then, with r²SCAN, the best at each charge that the defect held. A relaxation stops, often at its first step in the second functional, once it is predicted to gain under 4 meV more in the first or 8 meV in the second, and that gain is counted. One that runs out of steps may have up to 50 meV left. The size correction (after Kumagai and Oba) uses a static permittivity of 8.4 to 12.8 by axis.", "This Al has no valence electron left to give once the defect's charge is −1, so at +1 the further holes are on the host's atoms. Only the nearest neighbours are listed, so longer bonds may be left out.", "The remaining notes are on the crystal's structure and ground state.", "The gap of an oxide of Zn, Cd, In or tetravalent Sn in r²SCAN is often half the real one."], "caution": "Some of these results are doubtful; see the notes after them.", "structure": {"cell": {"a": 4.019, "b": 10.726, "c": 10.5}, "sites": [["Sn", "4c", 0, 0.182, 0.25], ["In", "8f", 0, 0.1379, 0.5668], ["O", "4c", 0, 0.7451, 0.25], ["O", "8f", 0, 0.0503, 0.1158], ["O", "8f", 0, 0.2995, 0.0866]], "relaxed_in": "r²SCAN", "starting_structure": "a guess, made by putting other elements into a known structure and scaling its cell"}, "values": {"host_band_gap_eV": 2.92, "stable_charges": [1, -1], "further_charges_may_be_stable": true, "transition_levels": [{"charges": "+1/-1", "above_valence_band_eV": 1.47, "below_conduction_band_eV": 1.46}]}, "ground_state": {"method": "r²SCAN", "program": "our DFT code", "energy_above_hull_meV_per_atom": 58, "magnetic_order": "none"}, "notes_on_the_results": {"notes": ["VASP then ran HSE06 on five of the defect's structures and on the perfect cell, with the atoms held. Those are the states that were stable in r²SCAN or might become so, and the hybrid hasn't tested any other charge. The valence-band top is the perfect cell's highest level, moved by r²SCAN's step from its k-point to the true top, and the gap of 2.9 eV is HSE06's by our DFT code. These values leave out spin–orbit coupling, which hardly changes the ground state's gap.", "A charge of +2 isn't counted, since in r²SCAN the last carrier at +2 lies on the host, and is repelled by the defect.", "As the Fermi level rises through the gap, the defect's charge seems to go from +2 to +1, then −1. (+2/+1) isn't settled, and came out 0.74 eV above the valence-band top and 2.18 eV below the conduction-band bottom. (+1/−1) lies 1.47 eV above the valence-band top and 1.46 eV below the conduction-band bottom. It takes more than one electron at once (negative U), and there the charge 0 lies 0.32 eV higher.", "Counting from the valence-band top, the study from r²SCAN's energies, in the same gap, has (+2/+1) at 0.55 eV; (+1/0) at 1.22 eV; (0/−1) at 1.41 eV. That study's energy at a charge of 0 isn't plain r²SCAN's, whose self-interaction tends to spread a carrier. The trapped hole's energy is taken from its orbital, as calculated in the same structure without that carrier. Not all of that study's levels are settled.", "At a charge of −1, it has 6 O at 1.85 to 2.07 Å, where Sn had 6 O at 1.99 to 2.13 Å. At a charge of +1, it has 6 O at 1.90 to 1.96 Å, where Sn had 6 O at 1.99 to 2.13 Å, and two O have formed a bond of 1.54 Å. At a charge of +2, with one unpaired electron and 98% of the atoms' spin on two O, it has 6 O at 1.86 to 2.07 Å, where Sn had 6 O at 1.99 to 2.13 Å, and lies 0.4 Å off the site, and 2 O atoms have moved 0.7 to 0.8 Å off their sites, and two O have formed a bond of 1.33 Å.", "At a charge of +1, HSE06 leaves a force of 1.1 eV/Å, net of any in the perfect cell, on an atom, so that state might gain up to some tenths of an eV by relaxing. With self-interaction taken out, the study in r²SCAN traps a hole 1.41 eV from the valence-band top, at a charge of 0. Methods can differ by half an eV or more on such a carrier, even on one structure.", "HSE06 often makes so wide a gap too narrow, by a few tenths of an eV or, in the widest, by over 2 eV, so levels may lie further from one edge or both than is given, and one just inside the true gap may be missed."]}, "run_times": {"this_property": ["Our DFT code, r²SCAN single point (16 atoms, 48 k-points): 8 s on 4 vCPUs (AMD EPYC).", "Our DFT code, HSE06 single point with band energies (16 atoms, 81 k-points, bands at 3 k-points): 2.0 min on 16 vCPUs (AMD EPYC).", "Our DFT code, r²SCAN single point with band energies (16 atoms, 96 k-points, bands at 4 k-points): 9 s on 4 vCPUs (AMD EPYC).", "Our DFT code, r²SCAN DFPT Γ-point phonons, permittivity and Born charges with their ground state (16 atoms, 80 k-points, further k-points of its own for the field's response): 72 s on 16 vCPUs (AMD EPYC).", "pydefect, finite-size charge corrections, 30 runs: 2 to 4 s each on 4 vCPUs (AMD EPYC), summing to 84 s.", "Its runs, timed or not, include those on the perfect crystal, and the semilocal search for the defect's structures."]}}